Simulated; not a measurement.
{"formula": "ErPtBi", "space_group": "F-43m", "property": "surface energy and work function", "of": {"face": "(1 1 1)", "terminations": ["Bi, with Pt at 0.96 Å beneath it as cut", "Er, with Pt at 0.96 Å beneath it as cut"]}, "method": {"name": "r²SCAN on a slab", "program": "our DFT code", "known_error": "In our r²SCAN tests, work functions were 0.2 eV too low on average and up to 0.7 (37 faces of 16 crystals), and five elements' mean surface energies within 21% of measurement; compounds' are untested."}, "notes": ["The surface stress is rough: in our test on one face of a metal, it went from 0.8 to 1.9 N/m with the mesh and the thickness.", "The cut breaks 15.7 Er–Bi (3.33 Å), 5.2 Er–Pt (2.88 Å) and 5.2 Pt–Bi (2.88 Å) bonds per nm², for the two new faces together.", "The slab's two sides differ, so its energy and stress are their means, and any pair of numbers is in the order of the terminations.", "The slab is bare and stoichiometric. A learned potential (PET-OMat) chose its cut and starting positions, from which r²SCAN relaxed it, with its middle held. A reconstruction may have been missed, and no other thickness was tried.", "The values leave out spin–orbit coupling.", "The remaining notes are on the crystal's structure and ground state.", "Er is calculated as trivalent, with its 4f electrons held in the core, so their moment and levels are left out. Its PAW file is pslibrary's, regenerated with an added f projector that was set by agreement with VASP.", "The ground state's values with spin–orbit coupling are our DFT code's without it, plus the changes that VASP finds in r²SCAN, since our DFT code can't add it with our PAW files that hold 4f electrons in the core."], "caution": "The crystal's structure or ground state is in some doubt; see the notes after the results.", "structure": {"cell": {"a": 6.652}, "sites": [["Er", "4a", 0, 0, 0], ["Pt", "4c", 0.25, 0.25, 0.25], ["Bi", "4b", 0.5, 0.5, 0.5]], "relaxed_in": "r²SCAN", "starting_structure": "a calculated one from the Materials Project", "slab": {"atoms": 12, "thickness_A": 15.4, "surface_cell": {"a": 4.7, "b": 4.7, "gamma": 120.0}}}, "values": {"mean_surface_energy_J_per_m2": 1.35, "work_function_eV": [4.74, 3.14], "mean_tensile_surface_stress_averaged_over_directions_N_per_m": 1.2, "outer_atoms_move_out_from_slab_middle_A": [{"Bi": -0.06}, {"Er": -0.09}]}, "ground_state": {"method": "r²SCAN", "program": "our DFT code", "energy_above_hull_meV_per_atom": 0, "magnetic_order_without_4f_moments": "none"}, "notes_on_the_results": {"notes": ["The remaining notes are on the crystal's structure and ground state.", "The ground state's bands, in r²SCAN, touch or overlap only slightly, and that functional can close a real gap."]}, "run_times": {"this_property": ["The learned potential PET-OMat, first guess at the structure, which DFT may not use (3 atoms): 9 s on 4 vCPUs (AMD EPYC).", "The learned potential PET-OMat, screening and relaxations of candidate slabs, 3 runs (at most 112 atoms): from 21 s (1 face) to 89 s (8 faces) on 16 vCPUs (AMD EPYC), summing to 2.3 min.", "Our DFT code, r²SCAN relaxation in a fixed cell, 4 runs (cell with vacuum): from 10 s (12 atoms, 64 k-points, 4 steps) to 38 s (30 atoms, 36 k-points, 4 steps) on 16 vCPUs (AMD EPYC), summing to 94 s.", "Our DFT code, r²SCAN single point, 3 runs (cell with vacuum): from 24 s (15 atoms, 144 k-points) to 45 s (30 atoms, 81 k-points) on 16 vCPUs (AMD EPYC), summing to 96 s.", "Our DFT code, r²SCAN single point, 5 runs: from 61 s (3 atoms, 2,448 k-points) to 2.4 min (3 atoms, 3,024 k-points) on 4 vCPUs (Intel Xeon), summing to 7.7 min.", "Together these used 2.0 vCPU-hours.", "These runs were for 4 cuts of its faces together."]}}